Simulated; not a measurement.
{"formula": "Ba2Cd2As3", "space_group": "C2/m", "property": "phonon spectrum", "method": {"name": "harmonic phonons by finite displacements in r²SCAN+rVV10", "program": "The DFT code for the forces and phonopy 4.13 for the interpolation, with our own scripts for the force constants and sums", "known_error": "In our tests of r²SCAN on insulators without moments, the highest optical frequency at Γ, without any longitudinal shift, was typically 1.3% from the measured one (91 crystals) and the entropy at 298 K 1.2% (62), with nine in ten within about 6 and 4%, but one soft polar mode was 30% too low."}, "notes": ["The force constants are from frozen waves at 6 distinct wavevectors, on a superlattice that is at least 9 Å across.", "The LO–TO splitting is from Born charges and ε∞ found by perturbation theory with r²SCAN.", "On a superlattice under 10 Å across the displacements may be off by 5% or more, since it has few of the long waves on which they rest.", "The sums over the modes are given whether or not the crystal survives to each temperature, and leave out anharmonicity and thermal expansion.", "An instability between the calculated wavevectors could be missed, as could a weak one to a uniform strain.", "The Debye temperature is that of a Debye spectrum with the same mean frequency, and can lie far from the usual one, which rests on the sound waves.", "The dispersion's lines are in the reciprocal axes of the conventional cell, and run from Γ up to the wave that doubles the primitive cell. A point with * is interpolated, which is least sure for the lowest branches, and can make a real mode imaginary. At ζ = 0 the longitudinal modes have their shift for that direction. On a superlattice under 10 Å across, a low mode with * can be off by half or more, as one was in our test of HfVGe.", "Wavevectors q are in the reciprocal axes of the conventional cell."], "caution": "The crystal's structure or ground state is in some doubt; see the notes after the results.", "structure": {"cell": {"a": 17.216, "b": 4.56, "c": 12.747, "beta": 126.73}, "sites": [["Ba", "4i", 0.1077, 0, 0.4521], ["Ba", "4i", 0.2314, 0, 0.8318], ["Cd", "4i", 0.0893, 0, 0.1512], ["Cd", "4i", 0.4584, 0, 0.1855], ["As", "4i", 0.1156, 0, 0.9607], ["As", "4i", 0.3482, 0, 0.7005], ["As", "4i", 0.4278, 0, 0.383]], "relaxed_in": "r²SCAN+rVV10", "starting_structure": "a measured one from the Crystallography Open Database"}, "values": {"has_imaginary_modes": false, "highest_frequency_cm-1": 234, "optical_frequencies_at_gamma_cm-1": [50, 50, 54, 57, 64, 66, 68, 72, 73, 78, 78, 80, 80, 81, 86, 90, 91, 99, 100, 106, 107, 109, 113, 119, 126, 134, 139, 147, 152, 154, 157, 159, 171, 172, 173, 174, 179, 181, 234], "frequencies_at_zone_boundary_cm-1": {"q = (0, 0, 1/2)": [32, 32, 36, 39, 52, 58, 59, 61, 63, 65, 66, 66, 73, 74, 80, 80, 83, 85, 88, 89, 96, 97, 106, 111, 114, 119, 124, 139, 140, 142, 146, 153, 155, 156, 160, 171, 172, 173, 174, 178, 191, 233], "q = (1, 0, 1/2)": [37, 37, 39, 42, 50, 56, 60, 61, 66, 69, 71, 71, 73, 75, 77, 82, 86, 87, 88, 88, 91, 100, 104, 107, 108, 117, 124, 135, 138, 143, 144, 154, 157, 158, 160, 172, 173, 176, 176, 184, 187, 234], "q = (1, 0, 0)": [38, 42, 47, 47, 49, 50, 56, 57, 62, 64, 71, 71, 72, 85, 85, 86, 86, 87, 87, 91, 96, 98, 101, 104, 106, 113, 122, 129, 139, 145, 153, 153, 155, 156, 160, 172, 174, 174, 177, 181, 188, 233], "q = (1/2, 1/2, 1/2)": [46, 56, 58, 59, 61, 66, 71, 75, 75, 76, 77, 78, 82, 83, 85, 87, 88, 91, 92, 99, 100, 109, 113, 118, 120, 120, 125, 126, 138, 143, 146, 147, 148, 168, 170, 171, 172, 174, 178, 180, 181, 229], "q = (1/2, 1/2, 0)": [48, 55, 56, 58, 62, 65, 69, 74, 75, 75, 77, 80, 81, 83, 85, 86, 89, 93, 94, 99, 100, 110, 111, 117, 118, 119, 125, 127, 138, 144, 146, 148, 148, 168, 170, 171, 172, 174, 178, 180, 181, 229]}, "dispersion_cm-1": {"(ζ, 0, 0)": {"ζ = 0": [0, 0, 0, 50, 50, 54, 57, 64, 66, 68, 72, 73, 78, 79, 80, 80, 81, 86, 90, 91, 99, 105, 106, 107, 110, 113, 126, 127, 139, 146, 147, 154, 157, 158, 159, 172, 173, 174, 177, 179, 188, 234], "ζ = 1/2*": [24, 26, 41, 48, 49, 53, 57, 59, 60, 67, 68, 70, 75, 80, 83, 85, 85, 87, 89, 93, 95, 99, 105, 107, 109, 118, 122, 128, 139, 146, 147, 154, 157, 157, 160, 172, 173, 173, 178, 180, 187, 233], "ζ = 1": [38, 42, 47, 47, 49, 50, 56, 57, 62, 64, 71, 71, 72, 85, 85, 86, 86, 87, 87, 91, 96, 98, 101, 104, 106, 113, 122, 129, 139, 145, 153, 153, 155, 156, 160, 172, 174, 174, 177, 181, 188, 233]}, "(0, ζ, 0)": {"ζ = 0": [0, 0, 0, 50, 50, 54, 57, 64, 66, 68, 72, 73, 78, 78, 80, 80, 81, 86, 90, 91, 99, 100, 105, 109, 111, 113, 119, 126, 134, 139, 147, 152, 157, 159, 168, 171, 172, 174, 179, 181, 188, 234], "ζ = 1/2*": [46, 55, 55, 58, 65, 66, 70, 72, 75, 75, 78, 78, 81, 83, 87, 88, 89, 92, 93, 95, 105, 108, 114, 116, 117, 118, 126, 127, 138, 143, 147, 148, 149, 168, 170, 171, 171, 174, 178, 179, 182, 229], "ζ = 1": [38, 42, 47, 47, 49, 50, 56, 57, 62, 64, 71, 71, 72, 85, 85, 86, 86, 87, 87, 91, 96, 98, 101, 104, 106, 113, 122, 129, 139, 145, 153, 153, 155, 156, 160, 172, 174, 174, 177, 181, 188, 233]}, "(0, 0, ζ)": {"ζ = 0": [0, 0, 0, 50, 50, 54, 57, 64, 66, 68, 72, 73, 78, 79, 80, 80, 81, 86, 90, 91, 99, 104, 105, 107, 109, 113, 120, 134, 139, 147, 147, 154, 155, 157, 159, 171, 172, 173, 174, 179, 190, 234], "ζ = 1/4*": [18, 19, 29, 45, 47, 57, 57, 64, 64, 67, 68, 74, 75, 78, 78, 79, 86, 88, 89, 89, 93, 99, 107, 110, 111, 117, 122, 136, 139, 145, 147, 154, 154, 157, 159, 171, 172, 173, 174, 178, 191, 233], "ζ = 1/2": [32, 32, 36, 39, 52, 58, 59, 61, 63, 65, 66, 66, 73, 74, 80, 80, 83, 85, 88, 89, 96, 97, 106, 111, 114, 119, 124, 139, 140, 142, 146, 153, 155, 156, 160, 171, 172, 173, 174, 178, 191, 233]}}, "density_of_states": {"bin_width_cm-1": 20, "percent_of_modes": [0, 2, 10, 18, 19, 12, 8, 9, 15, 4, 0, 2]}, "mean_frequency_cm-1": 111, "mean_frequency_by_element_cm-1": {"Ba": 87, "Cd": 95, "As": 138}, "debye_temperature_of_the_mean_frequency_K": 213, "widest_gap_cm-1": 37, "branch_groups": [{"branches": 41, "range_cm-1": [0, 192], "kinetic_energy_percent": {"As": 41, "Cd": 29, "Ba": 29}}, {"branches": 1, "range_cm-1": [229, 234], "kinetic_energy_percent": {"As": 99}}], "zero_point_energy_meV_per_atom": 20.7, "vibrational_free_energy_meV_per_atom": {"50 K": 20, "100 K": 13, "200 K": -15, "298 K": -54, "600 K": -219, "1000 K": -498}, "vibrational_entropy_J_per_K_mol_atoms": {"50 K": 7.0, "100 K": 18.4, "200 K": 33.6, "298 K": 43.2, "600 K": 60.3, "1000 K": 73.0}, "isochoric_heat_capacity_J_per_K_mol_atoms": {"50 K": 12.2, "100 K": 19.9, "200 K": 23.5, "298 K": 24.3, "600 K": 24.8, "1000 K": 24.9}, "isochoric_specific_heat_at_298_K_J_per_g_K": 0.234, "mean_on_site_force_constant_N_per_m": {"Ba": 67, "Cd": 70, "As": 94}, "rms_displacement_along_one_axis_at_298_K_Å": {"Ba": 0.101, "Cd": 0.112, "As": 0.098}, "rms_displacement_along_one_axis_at_0_K_Å": {"Ba": 0.04, "Cd": 0.044, "As": 0.044}, "rms_displacement_by_axis_at_298_K_Å": {"Ba": {"a": 0.103, "b": 0.1, "c": 0.096}, "Cd": {"a": 0.114, "b": 0.107, "c": 0.113}, "As": {"a": 0.097, "b": 0.101, "c": 0.094}}}, "ground_state": {"method": "r²SCAN+rVV10", "program": "dft", "energy_above_hull_meV_per_atom": 0, "magnetic_order": "none"}, "notes_on_the_results": {"notes": ["The optical frequencies at Γ are without the shift of the longitudinal modes, which takes none above the highest.", "The zone's boundary is listed only where a wave doubles the cell. The softest mode there has 52% of its kinetic energy on Cd, 25% on Ba and 23% on As, and moves the atoms mostly along a. Cd moves furthest.", "The remaining notes are on the crystal's structure and ground state.", "In r²SCAN+rVV10, a gap as narrow as this crystal's is often half the real one, or less."]}, "run_times": {"this_property": ["r²SCAN+rVV10 single point, 118 runs: from 21 s (14 atoms, 160 k-points) to 4.3 min (28 atoms, 80 k-points) on 16 vCPUs, summing to 3.3 h.", "r²SCAN DFPT permittivity and Born charges with their ground state (14 atoms, 108 k-points, further k-points of its own for the field's response): 3.6 min on 16 vCPUs (Intel Xeon).", "phonopy, phonon spectrum and thermal properties from given force constants (14 atoms): 4 s on 4 vCPUs (AMD EPYC).", "phonopy, phonon density of states from given force constants (14 atoms): 2 s on 4 vCPUs (AMD EPYC).", "phonopy, phonon dispersion from given force constants (14 atoms): 2 s on 4 vCPUs (AMD EPYC).", "Together these used 54 vCPU-hours."]}}